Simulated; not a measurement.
{"formula": "Zr2(PO4)3", "space_group": "R-3c", "property": "plasma frequency and Fermi velocity", "method": {"name": "r²SCAN", "program": "The DFT code and BoltzTraP2 26.3.1", "known_error": "In our tests on 28 metals, its plasma frequencies missed the measured ones by 13% in the median and were mostly too high, most of all in the magnets Fe and FeSn, at 1.7 and 2.6 times the measured."}, "notes": ["BoltzTraP2 interpolated the bands from 338 irreducible k-points. The sums over the Fermi surface are at 300 K, without spin–orbit coupling. The plasma frequency is Drude's, unscreened. All electrons are taken to have one mean free path λ, which isn't calculated. Correlations that make electrons heavier are left out.", "These are the figures of the magnetic order that is given, and can change much with that order.", "The remaining notes are on the crystal's structure and ground state.", "r²SCAN can give a metal moments that are too large, or that the real one lacks, and can choose the wrong order."], "caution": "The crystal's structure or ground state is in some doubt; see the notes after the results.", "structure": {"cell": {"a": 8.957, "c": 22.931}, "sites": [["Zr", "12c", 0, 0, 0.1412], ["P", "18e", 0.2811, 0, 0.25], ["O", "36f", 0.0296, 0.1981, 0.1964], ["O", "36f", 0.0327, 0.2076, 0.9071]], "relaxed_in": "r²SCAN", "starting_structure": "a calculated one from the Materials Project"}, "values": {"plasma_frequency_eV": 0.72, "rms_fermi_velocity_1e5_m_per_s": 0.79, "resistivity_times_mean_free_path_1e-16_ohm_m2": 85.1, "lowest_plasma_frequency_eV": 0.69, "highest_plasma_frequency_eV": 0.76, "resistivity_times_mean_free_path_along_best_axis_1e-16_ohm_m2": 75.8, "resistivity_times_mean_free_path_along_worst_axis_1e-16_ohm_m2": 90.7, "spin_polarisation_of_current_percent": -100}, "ground_state": {"method": "r²SCAN", "program": "dft", "energy_above_hull_meV_per_atom": 61, "magnetic_order": "ferromagnetic", "kind_of_order_is_decided_in_this_method": false}, "notes_on_the_results": {"notes": ["The plasma frequency is 0.69 eV in the ab plane and 0.76 along c, with a root mean square of 0.72.", "The resistivity times λ is 90.7 × 10⁻¹⁶ Ω m² in the ab plane and 75.8 along c, with a harmonic mean of 85.1.", "The mean plasma frequency is 0.03 eV for the majority spin and 0.72 eV for the minority spin, which add in squares. In these sums the two spins have 0.00 and 0.48 states per eV and atom. With one relaxation time, the current's spin polarisation is 100%, in favour of the minority spin.", "The remaining notes are on the crystal's structure and ground state.", "The magnetic order is undecided, since the lowest states are too close to rank with confidence.", "The ground state's Fermi level lies about 0.1 eV below a gap of about 5.2 eV, with 2 holes between them for every 34 atoms. The crystal's carriers and moments are those of holes in its anions' p bands. A functional without exact exchange spreads such holes too far, and so can a hybrid on the same symmetric structure. A real crystal would probably trap them, on single anions or in bonds between two, and not be a magnetic metal."]}, "run_times": {"this_property": ["r²SCAN single point with band energies, 7 runs (34 atoms, 6×6×6 k-mesh, spin-polarised): from 40 s (bands at 24 k-points) to 2.1 min (bands at 320 k-points) on 16 vCPUs (AMD EPYC), summing to 10 min.", "BoltzTraP2, band interpolation and Boltzmann transport, 4 runs (34 atoms): from 3 s (18 bands, 49 irreducible k-points) to 7 s (19 bands, 338 irreducible k-points) on 4 vCPUs (AMD EPYC), summing to 17 s.", "Together these used 2.8 vCPU-hours."]}}